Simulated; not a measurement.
{"formula": "Na2Mg(CO3)2", "space_group": "R-3", "property": "relaxed structure and ground state", "method": {"name": "PBEsol", "program": "dft", "in_general": "The crystal is relaxed with density functional theory in a plane-wave PAW code, using PBEsol, a GGA functional, with spin. DFT starts from a learned potential's guess (PET-MAD or PET-OMat) where that lies near the starting structure, and from the starting structure too where the guess goes far. A few collinear magnetic orders are tried wherever a moment survives, and the relaxation keeps the starting symmetry unless such an order lowers it. All this is at 0 K, for perfectly ordered crystals, without zero-point energy, spin–orbit coupling, a Hubbard U or long-range dispersion forces."}, "values": {"volume_Å3_per_atom": 10.46, "density_g_per_cm3": 2.75, "formation_energy_eV_per_atom": -1.943, "band_gap_eV": 4.47, "least_direct_gap_eV": 4.58, "magnetic_order": "none"}, "structure": {"cell": {"a": 4.946, "c": 16.3}, "sites": [["Na", "6c", 0, 0, 0.1998], ["Mg", "3a", 0, 0, 0], ["C", "6c", 0, 0, 0.4095], ["O", "18f", 0.0431, 0.4513, 0.2559]], "relaxed_in": "PBEsol", "starting_structure": "a measured one from the Crystallography Open Database", "before_relaxation": {"space_group": "R-3", "cell": {"a": 4.942, "c": 16.406}, "sites": [["Na", "6c", 0, 0, 0.196], ["Mg", "3a", 0, 0, 0], ["C", "6c", 0, 0, 0.41], ["O", "18f", 0.0403, 0.4657, 0.2567]]}}, "measured": ["Measured at an unlisted temperature: a = 4.942 Å and c = 16.406 Å (American Mineralogist 58, 211, 1973; COD 9000298). The relaxed volume is 0.5% smaller. In the measured cell, the relaxed fractional coordinates put every atom within 0.08 Å of its measured place."], "notes_on_the_results": {"notes": ["Relaxed Na₂Mg(CO₃)₂: space group R-3, 11 atoms in the primitive cell, 10.46 Å³ per atom, 2.75 g/cm³", "Neighbours: Na has 6 O (3 at 2.32 and 3 at 2.59 Å) [3 more O at 2.97 Å]. Mg has 6 O at 2.08 Å [MgO₆ octahedron, angles 87 to 93°]. C has 3 O at 1.29 Å. O has 1 C at 1.29 Å, 1 Mg at 2.08 Å and 2 Na at 2.32 and 2.59 Å. The shortest Na–Na distance is 3.05 Å and Na–Mg 3.26 Å.", "Formation energy: −1.943 eV per atom, from bcc Na (space group Im-3m), hcp Mg (space group P6_3/mmc), graphite (space group P6_3/mmc) and O₂ molecules.", "Magnetism: no moments survive from a start with parallel spins.", "Band gap (PBEsol): 4.47 eV, indirect, from the zone-boundary point k = (0.5, 0, 0.5) to Γ. The least direct gap is 4.58 eV, at Γ. Here k is in the reciprocal axes of the conventional cell."]}, "run_times": {"this_calculation": ["PBEsol single point, 2 runs (11 atoms): 8 s (98 k-points, spin-polarised) and 9 s (432 k-points) on 4 vCPUs (Intel Xeon).", "PBEsol relaxation (11 atoms, 98 k-points, 7 steps): 8 s on 4 vCPUs (Intel Xeon).", "PBEsol single point with band energies, 2 runs (11 atoms, 81 k-points): 6 s (bands at 31 k-points) and 9 s (bands at 139 k-points) on 4 vCPUs (Intel Xeon).", "Together these used 2.7 vCPU-minutes."]}}